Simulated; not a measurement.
{"formula": "MnTi2S4", "space_group": "R3m", "property": "band gap", "method": {"name": "HSE06, without phonons or spin–orbit coupling", "program": "dft", "known_error": "In our tests on 44 magnetic insulators of 3d metals, HSE06 missed the measured gap, mostly an edge of absorption, by 0.7 eV on average, and was usually too wide."}, "notes": ["Whether the gap is direct is judged in the zone of the magnetic cell, which is twice as large as the crystal's primitive cell and folds its bands.", "HSE06 can hold up moments and open a false gap in a compound that is really a metal, as many with one d electron or a mixed valence are.", "The remaining notes are on the crystal's structure and ground state.", "Without a U, r²SCAN can turn an insulating sulfide or selenide with moments into a metal, as r²SCAN did GaV₄S₈ in our tests, though most such metals had no gap in HSE06 either.", "r²SCAN can give a metal moments that are too large, or that the real one lacks, and can choose the wrong order."], "caution": "Some of these results are doubtful; see the notes after them.", "structure": {"cell": {"a": 7.268, "c": 17.631}, "sites": [["Mn", "3a", 0, 0, 0], ["Mn", "3a", 0, 0, 0.2464], ["Ti", "3a", 0, 0, 0.6076], ["Ti", "9b", 0.1672, 0.8328, 0.4542], ["S", "3a", 0, 0, 0.3791], ["S", "3a", 0, 0, 0.8642], ["S", "9b", 0.1524, 0.8476, 0.7032], ["S", "9b", 0.1734, 0.8266, 0.1987]], "relaxed_in": "r²SCAN", "starting_structure": "a calculated one from the Alexandria database"}, "values": {"band_gap_eV": 0.95, "gap_type": "indirect", "least_direct_gap_eV": 1.19}, "ground_state": {"method": "r²SCAN", "program": "dft", "energy_above_hull_meV_per_atom": 39, "band_gap_eV": 0.0, "magnetic_order": "antiferromagnetic", "kind_of_order_is_decided_in_this_method": false}, "notes_on_the_results": {"notes": ["HSE06's state is the lower of two that were found with the d or f orbitals filled differently, by 27 meV per atom.", "The structure was relaxed as a metal's, since r²SCAN leaves it no gap.", "The remaining notes are on the crystal's structure and ground state.", "The crystal's relaxation began in space group Fd-3m with 14 atoms in the primitive cell, and didn't keep that symmetry.", "Another structure of this formula, one built by analogy in space group C2/m, lies 34 meV per atom below the crystal.", "The magnetic order is undecided, since the lowest states are too close to rank with confidence.", "Against the structure on which the magnetic orders were first compared, the lowest one's relaxation strains the crystal by up to 1.0% and shifts atoms by up to 0.20 Å."]}, "run_times": {"this_property": ["HSE06 single point with band energies (28 atoms, 32 k-points, bands at 3 k-points, spin-polarised): 22 min on 32 vCPUs (Intel Xeon).", "PBEsol+U single point, 2 runs (28 atoms, 4 k-points, spin-polarised): 11 to 16 s each on 4 vCPUs.", "PBEsol+U search for the lowest filling of the orbitals (28 atoms, 4 k-points, spin-polarised, light settings): 6.5 min on 4 vCPUs (Intel Xeon).", "HSE06 single point with band energies (28 atoms, 32 k-points, bands at 3 k-points, spin-polarised): 4.3 min on 32 vCPUs (Intel Xeon).", "Together these used 15 vCPU-hours."]}}